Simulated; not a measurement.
{"formula": "CuPdRhS4", "space_group": "Imma", "property": "Bader charges", "method": {"name": "r²SCAN, with Bader's analysis of the density", "program": "our DFT code", "known_error": "In our tests on over 100 crystals, our DFT code's and VASP's mean charges of an element differed by 0.01 e in the median, and by about 0.3 e at most, in perchlorates, where our DFT code's match a calculation with all the electrons."}, "notes": ["A Bader charge is not an oxidation state: in a salt it's usually smaller, and in an alloy it also counts how the atoms share the space.", "Our own script averages the atoms' charges, and gives any maximum of the density on a bond between two like atoms of a non-metal or metalloid to those atoms.", "The remaining notes are on the crystal's structure and ground state.", "r²SCAN puts Cu's and Ag's filled d levels too high, so such a compound's gap is typically 0.6 to 1.1 eV too narrow, and can close."], "values": {"mean_charges_e": {"Cu": 0.61, "Pd": 0.6, "Rh": 0.65, "S": -0.46}, "mean_basin_volumes_Å3": {"Cu": 14.1, "Pd": 13.8, "Rh": 13.6, "S": 19.7}}, "structure": {"cell": {"a": 6.974, "b": 7.003, "c": 9.859}, "sites": [["Cu", "4e", 0, 0.25, 0.6275], ["Pd", "4a", 0, 0, 0], ["Rh", "4c", 0.25, 0.25, 0.25], ["S", "8h", 0, 0.0212, 0.2428], ["S", "8i", 0.2347, 0.25, 0.01]], "relaxed_in": "r²SCAN", "starting_structure": "a calculated one from the Alexandria database"}, "ground_state": {"method": "r²SCAN", "program": "our DFT code", "energy_above_hull_meV_per_atom": 0, "magnetic_order": "none"}, "run_times": {"this_property": ["Our DFT code, r²SCAN single point with Bader charges (14 atoms, 7×7×7 k-mesh): 12 s on 16 vCPUs (AMD EPYC)."]}}